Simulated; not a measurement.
{"formula": "ErPO4", "space_group": "I4_1/amd", "property": "a first look at the phonon spectrum and its stability", "method": {"name": "harmonic phonons in a learned potential, starting from the crystal as relaxed in r²SCAN", "program": "the learned potential PET-OMat", "settings": {"potential": "PET-OMat"}, "run_in": "PET-OMat", "by_quantity": ["standard entropy: PET-OMat, harmonic, on a structure that the potential relaxed and DFT didn't, at 298 K", "heat capacity: PET-OMat, harmonic, at constant volume, on a structure that the potential relaxed and DFT didn't, at 298 K", "highest phonon at Γ without LO–TO splitting: PET-OMat, harmonic, on a structure that the potential relaxed and DFT didn't"], "in_general": "The potential, and not DFT, relaxes the crystal. Force constants come from moving each atom in a supercell. A potential has no electric fields or spins, so the LO–TO splitting is missing. In PET-MAD, 14 of 217 non-magnetic crystals known at room temperature have imaginary modes, and nine in ten of the stable ones' entropies lie within 8% of measured ones (CRC Handbook; Robie and Hemingway, 1995). The potential gives the forces, and no DFT is run. Our own scripts relax the crystal, and find the force constants and frequencies at the calculated wavevectors. phonopy interpolates, and the scripts sum over its modes.", "caveats": ["Our PAW files hold the 4f electrons of Er in the core, as those of a trivalent ion, so its 4f moments and levels are left out unless a method treats that shell by name."]}, "notes": ["Dispersion: every mode's frequency in cm⁻¹ along three lines from Γ, in the reciprocal axes of the conventional cell, up to the wave that doubles the primitive cell. A point with * is interpolated."], "values": {"has_no_imaginary_phonon_by_a_learned_potential": true, "lowest_optical_phonon_at_Γ_(negative_if_imaginary)_by_a_learned_potential_in_cm⁻¹": 116, "highest_phonon_at_Γ_without_the_LO_shift_by_a_learned_potential_in_cm⁻¹": 1015, "lowest_phonon_among_the_waves_that_double_the_cell_(negative_if_imaginary)_by_a_learned_potential_in_cm⁻¹": 61, "most_imaginary_phonon_(negative_or_0_if_there_is_none)_by_a_learned_potential_in_cm⁻¹": 0, "top_of_the_phonon_spectrum_by_a_learned_potential_in_cm⁻¹": 1118, "mean_phonon_frequency_by_a_learned_potential_in_cm⁻¹": 458, "ratio_of_the_lowest_phonon_gap's_upper_edge_to_its_lower_(1_if_there_is_no_gap)_by_a_learned_potential": 1.08, "zero-point_energy_by_a_learned_potential_in_meV_per_atom": 85.2, "vibrational_entropy_at_298_K_by_a_learned_potential_in_J/(K·mol_of_atoms)": 17.3, "harmonic_heat_capacity_at_298_K_by_a_learned_potential_in_J/(K·mol_of_atoms)": 16.9}, "structure": {"origin_choice": 2, "cell": {"a": 6.835, "c": 5.971}, "sites": [["Er", "4a", 0, 0.75, 0.125], ["P", "4b", 0, 0.25, 0.375], ["O", "16h", 0, 0.0741, 0.2138]], "relaxed_in": "r²SCAN", "starting_structure": "a measured one from the Crystallography Open Database"}, "notes_on_the_results": {"notes": ["Harmonic phonons in the learned potential PET-OMat, which learned PBE, from moving each atom in a supercell at least 11 Å across. The potential itself relaxed the crystal, to 11.96 Å³ per atom, and every value here is for that structure, which DFT didn't relax. The potential has no electric fields, so a polar insulator's LO–TO splitting is missing, and the top of its spectrum may be too low.", "Stability: no mode is imaginary at the wavevectors that were calculated, and the interpolation finds none between them, though it can miss a weak instability to a uniform strain.", "At Γ the optical modes are at 116, 125 (×2), 134, 174 (×2), 188 (×2), 226, 253, 279 (×2), 297, 312, 322 (×2), 398, 465, 492 (×2), 535, 549 (×2), 602, 628, 939, 945 (×2), 953, 973 (×2), 1014 and 1015 cm⁻¹. The whole spectrum's top is 1118 cm⁻¹.", "On the zone's boundary, where a wave doubles the cell, the lowest mode at each point is 61 cm⁻¹ at q = (0, 0, 1), 77 cm⁻¹ at q = (1/2, 0, 1/2) and 100 cm⁻¹ at q = (1/2, 1/2, 0). The softest has 77% of its kinetic energy on Er and 15% on O, and moves the atoms mostly perpendicular to c. Er moves furthest. Here q is in the reciprocal axes of the conventional cell.", "Branches, with each element's share of their kinetic energy: 12 from 0 to 234 cm⁻¹ (47% Er, 44% O); 8 from 253 to 398 cm⁻¹ (84% O, 12% P); 6 from 459 to 553 cm⁻¹ (84% O, 16% P); 2 from 602 to 653 cm⁻¹ (72% O, 27% P); 8 from 931 to 1118 cm⁻¹ (69% O, 31% P). The widest gap between them spans 278 cm⁻¹. The lowest gap runs from 234 to 253 cm⁻¹, and the frequency of its upper edge is 1.08 times that of its lower edge.", "The mean frequency is 458 cm⁻¹. By element it is 138 for Er, 625 for P and 496 for O. At 298 K the root-mean-square displacement along one axis, averaged over all directions, is 0.063 Å for Er, 0.060 Å for P and 0.083 Å for O.", "The zero-point energy is 85.2 meV per atom, and the vibrational free energy, with it, is 61 meV per atom at 298 K, −16 at 600 K and −170 at 1000 K. At 298 K the entropy is 17.3 and the heat capacity at constant volume 16.9 J/(K·mol of atoms), which is 68% of 3R. These leave out anharmonicity, thermal expansion and any part of the electrons or spins.", "Along (ζ, 0, 0), ζ = 0: 0 (×3), 116, 125 (×2), 134, 174 (×2), 188 (×2), 226, 253, 279 (×2), 297, 312, 322 (×2), 398, 465, 492 (×2), 535, 549 (×2), 602, 628, 939, 945 (×2), 953, 973 (×2), 1014, 1015; ζ = 1/2*: 54, 87, 115, 127, 128, 130, 165, 174, 195, 197, 216, 220, 263, 266, 281, 291, 298, 309, 335, 374, 489, 493, 516, 522, 534, 551, 615, 625, 935, 935, 945, 986, 986, 994, 1034, 1039; ζ = 1: 61 (×2), 114 (×2), 140 (×2), 184 (×2), 207 (×2), 209 (×2), 272 (×2), 285 (×2), 301 (×2), 344 (×2), 491 (×2), 505 (×2), 553 (×2), 621 (×2), 937 (×2), 940 (×2), 991 (×2), 1060 (×2).", "Along (ζ, ζ, 0), ζ = 0: as above; ζ = 1/4*: 66, 70, 92, 114, 122, 142, 150, 182, 182, 186, 220, 221, 256, 275, 280, 287, 299, 318, 331, 385, 478, 504, 510, 526, 534, 548, 610, 626, 934, 935, 948, 968, 997, 1014, 1015, 1016; ζ = 1/2: 100 (×2), 114 (×2), 136 (×2), 177 (×2), 200 (×2), 214 (×2), 268 (×2), 294 (×2), 295 (×2), 355 (×2), 504 (×2), 518 (×2), 536 (×2), 620 (×2), 938 (×2), 958 (×2), 1017 (×2), 1037 (×2).", "Along (0, 0, ζ), ζ = 0: as above; ζ = 1/2*: 68 (×2), 106 (×2), 148, 149, 161 (×2), 171, 195 (×2), 234, 281 (×2), 282, 284, 324, 333 (×2), 375, 463, 498 (×2), 500, 541 (×2), 630, 653, 936, 944 (×2), 947, 970 (×2), 998, 1111; ζ = 1: 61 (×2), 114 (×2), 140 (×2), 184 (×2), 207 (×2), 209 (×2), 272 (×2), 285 (×2), 301 (×2), 344 (×2), 491 (×2), 505 (×2), 553 (×2), 621 (×2), 937 (×2), 940 (×2), 991 (×2), 1060 (×2)."]}, "run_times": {"this_calculation": ["The learned potential PET-OMat, relaxation, and finite-displacement phonons in a supercell (96 atoms, 72 displacements): 25 s on 4 vCPUs (AMD EPYC).", "phonopy, phonon spectrum and thermal properties from given force constants (12 atoms): 2 s on 4 vCPUs (AMD EPYC).", "phonopy, phonon dispersion from given force constants (12 atoms): 2 s on 4 vCPUs (AMD EPYC).", "Together these used 1.9 vCPU-minutes."]}}